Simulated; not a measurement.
{"formula": "C13H12N2O2", "space_group": "P2_1", "property": "relaxed structure and formation energy", "method": {"name": "r²SCAN+rVV10", "program": "dft", "known_error": "On molecular and organic crystals with hydrogen in our tests, none with a Hubbard U, it put 14 formation energies 0.1 eV per atom below their measured enthalpies, and made volumes 5% too small, on average. Its competing phases and elements may have used any of our builds. Put on one zero, their energies agreed within 0.13 meV per atom in nine of ten, but about one magnetic run in fifty ended in another state."}, "notes": ["The hull is built from a list of measured and predicted phases of these elements, in the same method. Most of those were relaxed by a learned potential and then loosely by DFT, which in a few left the potential's cell as it was.", "The formation energy leaves out zero-point energy, which matters with so much hydrogen, and in our tests those of compounds rich in N–H bonds lay 0.06 to 0.19 eV per atom below their measured enthalpies.", "The cohesive energy is relative to free atoms, and not to free molecules.", "An organic compound can lie far above the hull and still keep, since its bonds change only over high barriers.", "The groups are judged by their atoms' distances, and leave out bonds to metals.", "A label such as C1 counts that element's sites, in the structure's order.", "The formation energy is relative to graphite, H₂ molecules, O₂ molecules and N₂ molecules.", "Our list of phases has no other structure of this formula, so none was compared."], "caution": "Some of these results are doubtful; see the notes after them.", "values": {"formation_energy_eV_per_atom": -0.057, "energy_above_hull_meV_per_atom": 291, "cohesive_energy_eV_per_atom": 5.01, "band_gap_eV": 1.6, "gap_is_direct": false, "least_direct_gap_eV": 1.61, "density_g_per_cm3": 1.45, "volume_Å3_per_atom": 9.04, "magnetic_order": "none", "covalent_groups_of_non_metals_per_formula_unit": {"C13H12N2O2": 1}, "dimensions_of_bonding": 0, "is_polar": true, "nearest_neighbours_Å": {"H–N": 1.01, "C–H": 1.08, "O–N": 1.23, "C–N": 1.36, "C–C": 1.38}, "neighbours": {"C1, C2, C5, C6, C7, C8, C10, C12 and C13": "1 H at 1.08 to 1.09 Å and 2 C at 1.38 to 1.41 Å (C–C–C 117 to 121°)", "C3": "3 C (2 at 1.39 and 1 at 1.52 Å)", "C4 and C9": "1 N at 1.36 to 1.45 Å and 2 C at 1.39 to 1.41 Å", "C11": "2 H at 1.09 and 1.10 Å (106° apart), 1 N at 1.44 Å and 1 C at 1.52 Å (N–C–C 115°)", "H1, H2, H3, H4, H5, H6, H7, H9, H10, H11 and H12": "1 C at 1.08 to 1.10 Å", "H8": "1 N at 1.01 Å, facing 1 O at 2.18 Å (N–H···O 171°)", "O1 and O2": "1 N at 1.23 to 1.24 Å", "N1": "1 H at 1.01 Å and 2 C at 1.36 and 1.44 Å (C–N–C 123°)", "N2": "2 O at 1.23 and 1.24 Å (123° apart) and 1 C at 1.45 Å"}, "lowest_mixture_of_other_formulas": [{"formula": "NH3·H2O", "space_group": "Pbca", "share_of_atoms": 0.483, "formation_energy_eV_per_atom": -0.675}, {"formula": "C", "share_of_atoms": 0.431}, {"formula": "CH4", "space_group": "I-43m", "share_of_atoms": 0.086, "formation_energy_eV_per_atom": -0.258, "structure_is_from": "the Materials Project"}], "energy_above_that_mixture_meV_per_atom": 291}, "structure": {"cell": {"a": 5.374, "b": 18.421, "c": 5.356, "beta": 98.64}, "sites": [["C", "2a", 0.0476, 0, 0.4061], ["C", "2a", 0.0664, 0.2916, 0.0968], ["C", "2a", 0.0911, 0.0552, 0.2399], ["C", "2a", 0.0932, 0.226, 0.2343], ["C", "2a", 0.0658, 0.7133, 0.5855], ["C", "2a", 0.0669, 0.5608, -0.0094], ["C", "2a", 0.1139, 0.8422, 0.8639], ["C", "2a", 0.1501, 0.4515, 0.656], ["C", "2a", 0.2434, 0.7657, 0.5513], ["C", "2a", 0.2738, 0.8302, 0.6866], ["C", "2a", 0.3068, 0.1078, 0.3127], ["C", "2a", 0.2653, 0.5125, 0.0533], ["C", "2a", 0.3079, 0.4578, 0.8859], ["H", "2a", 0.0381, 0.6044, 0.1188], ["H", "2a", 0.0563, 0.6639, 0.4763], ["H", "2a", 0.1278, 0.892, 0.9731], ["H", "2a", 0.1668, 0.9956, 0.5883], ["H", "2a", 0.1889, 0.3015, -0.0429], ["H", "2a", 0.1816, 0.4087, 0.5255], ["H", "2a", 0.3371, 0.1145, 0.5189], ["H", "2a", 0.3788, 0.1895, 0.0549], ["H", "2a", 0.416, 0.8687, 0.6516], ["H", "2a", 0.3859, 0.5179, 0.2339], ["H", "2a", 0.4809, 0.0846, 0.2645], ["H", "2a", 0.462, 0.4199, 0.9317], ["O", "2a", 0.3853, 0.6957, 0.2412], ["O", "2a", 0.4373, 0.2997, 0.6668], ["N", "2a", 0.2751, 0.1778, 0.1926], ["N", "2a", 0.4081, 0.7527, 0.3641]], "relaxed_in": "r²SCAN+rVV10", "before_relaxation": {"source": "a measured one from the Crystallography Open Database", "space_group": "P2_1", "cell": {"a": 5.336, "b": 19.229, "c": 5.602, "beta": 97.33}, "sites": [["C", "2a", 0.0222, 0, 0.3673], ["C", "2a", 0.0584, 0.2854, 0.1187], ["C", "2a", 0.0655, 0.0538, 0.2164], ["C", "2a", 0.0737, 0.2206, 0.2335], ["C", "2a", 0.0854, 0.7084, 0.591], ["C", "2a", 0.0886, 0.558, 0.0021], ["C", "2a", 0.1046, 0.8353, 0.826], ["C", "2a", 0.1646, 0.4519, 0.694], ["C", "2a", 0.2473, 0.7605, 0.5405], ["C", "2a", 0.2636, 0.8244, 0.6528], ["C", "2a", 0.2768, 0.105, 0.2881], ["C", "2a", 0.2767, 0.5094, 0.0607], ["C", "2a", 0.3148, 0.4565, 0.907], ["H", "2a", 0.0652, 0.5937, 0.1093], ["H", "2a", 0.0819, 0.6661, 0.5104], ["H", "2a", 0.1095, 0.8778, 0.9061], ["H", "2a", 0.1224, 0.9962, 0.5152], ["H", "2a", 0.1626, 0.2945, 0.0013], ["H", "2a", 0.1882, 0.4159, 0.5885], ["H", "2a", 0.2937, 0.1112, 0.4612], ["H", "2a", 0.344, 0.1839, 0.076], ["H", "2a", 0.3756, 0.8585, 0.6142], ["H", "2a", 0.3793, 0.5128, 0.2075], ["H", "2a", 0.4335, 0.085, 0.2492], ["H", "2a", 0.4424, 0.4242, 0.9482], ["O", "2a", 0.4058, 0.6911, 0.2567], ["O", "2a", 0.4478, 0.2945, 0.6928], ["N", "2a", 0.2446, 0.1721, 0.1759], ["N", "2a", 0.4124, 0.748, 0.3559]]}}, "measured": ["Measured at 295 K: a = 5.336 Å, b = 19.229 Å, c = 5.602 Å and β = 97.33° (Acta Crystallographica E, 2011; COD 2232440). The relaxed volume is 8.1% smaller. In the measured cell, the relaxed fractional coordinates put every atom but H within 0.26 Å of its measured place, and every H within 0.46 Å. A measured place of H is often rough, above all where it was found with X-rays, which hardly see H and put it too near the atom that it is bonded to."], "notes_on_the_results": {"notes": ["DFT reaches this structure both by itself and after a learned potential has taken the relaxation's first steps. No distortion of lower symmetry was looked for, except any that an order of spins or orbitals brings, so the crystal may be unstable against one.", "Its volume ends 8% smaller than in the measured structure from which it began. The calculation leaves out thermal and zero-point expansion.", "The strongest bonds, judged by their lengths, form separate C₁₃H₁₂O₂N₂ groups, and the shortest contact between those is H–O at 2.18 Å. Between atoms other than H it is N–N at 3.04 Å.", "No moments survive from a start with parallel spins.", "The band gap is indirect, from a point near k = (0.19, 0.17, 0.42) to the zone-boundary point k = (0, 0, 0.5). At their nearest, the two edges' k-points lie 0.24 Å⁻¹ apart. The least direct gap lies at a point near k = (0.09, 0, −0.49). Here k is in the reciprocal axes of the conventional cell.", "In our tests on crystals of molecules, so narrow a gap in r²SCAN+rVV10 was typically 25 to 40% narrower than HSE06's, which may itself be too narrow."]}, "run_times": {"relaxation_and_ground_state": ["The learned potential PET-MAD, first guess at the structure, which DFT may not use (58 atoms): 51 s on 4 vCPUs (AMD EPYC).", "r²SCAN+rVV10 single point, 2 runs (58 atoms, 16 k-points, spin-polarised): 20 s each on 16 vCPUs (Intel Xeon).", "r²SCAN+rVV10 relaxation, 4 runs (58 atoms): from 14 s (20 k-points, 2 steps) to 61 s (16 k-points, 14 steps) on 16 vCPUs (Intel Xeon), summing to 2.2 min.", "r²SCAN+rVV10 single point with band energies, 2 runs (58 atoms, 20 k-points): 30 s (bands at 32 k-points) and 40 s (bands at 58 k-points) on 16 vCPUs (Intel Xeon).", "Together these used 68 vCPU-minutes."]}}